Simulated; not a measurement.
{"material": "amorphous Si₀.₆Y₀.₄O₁.₈ on monolayer MoSe₂", "family": "amorphous insulators on monolayer channels", "design": {"channel": "MoSe2", "host": "Si", "guest": "Y", "share": 0.4, "nitrogen": 0}, "what": "one cell of amorphous Si₀.₆Y₀.₄O₁.₈", "formula": "Y16O72Si24", "method": "Quenched from the melt with the learned potential PET-MAD, which also gave the vibrations, and relaxed with its cell in r²SCAN (our DFT code). The gap with vibrations is from one snapshot, so its difference from the gap at rest is noisy. A gap is at Γ. It passes over one filled level for every 20 anions, and up to as many empty ones that are spread over fewer than ten atoms. The optical permittivity is from r²SCAN in VASP.", "check_against_measurements": {"summary": "This method failed its check, against 20 barriers for holes by photoemission on MoS₂ and WS₂ of one or more layers. A change of insulator was 1.31 eV off (root mean square), where 0.5 was allowed and predicting no change gives 1.28. The values were 1.0 eV off, and the worst, one each of TiO₂ and ZnO, 2.5 eV. Three changes of channel on silica were 0.95 eV off, against 0.57. Six conduction edges by internal photoemission were from 0.4 eV too low to 1.4 eV too high. These figures are from before hydrogen was tethered to the anions in the melt. The channel's gap, which the barrier for electrons subtracts, is unchecked, as are the density, the permittivity and the bonds.", "properties": {}}, "caveats": ["By our own rule, a cell is partly crystallised if its cations' strongest Bragg peak is over half a perfect crystal's. Glassy ones have 0.15 to 0.4 of it, and some lie between.", "The hybrid's gaps of these glasses can miss those of real films by about 2 eV either way. Silica's is 9.9 eV against a measured 8.9 (Afanas'ev and Stesmans, 2000)."], "quench_ps": 13.8, "partly_crystallised": false, "density_g_cm3": 3.395, "optical_permittivity_zz": 2.736, "gap_ev": {"r2scan": 5.013, "hse06": 6.084, "dielectric_dependent_pbe0": 7.94, "dielectric_dependent_pbe0_with_vibrations": 7.507}, "cations": {"Si": {"anions_around": 4.0, "median_bond_angstrom": 1.624}, "Y": {"anions_around": 6.5, "median_bond_angstrom": 2.31}}, "largest_force_left_ev_angstrom": 0.027, "structure_from_learned_potential": {"lattice_angstrom": [[11.71, 0.0, 0.0], [0.0, 11.71, 0.0], [0.0, 0.0, 11.71]], "sites_fractional": [["O", 0.5654, 0.5888, 0.2258], ["Si", 0.6139, 0.7185, 0.219], ["Si", 0.871, 0.4478, 0.0248], ["Si", 0.8623, 0.053, 0.3091], ["Y", 0.5143, 0.9725, 0.9606], ["O", 0.1416, 0.5653, 0.0218], ["O", 0.6929, 0.4139, 0.2975], ["O", 0.3388, 0.8262, 0.7385], ["Y", 0.9124, 0.7113, 0.9091], ["O", 0.3415, 0.4361, 0.5756], ["O", 0.1087, 0.1629, 0.6156], ["Y", 0.6702, 0.4515, 0.872], ["Si", 0.5647, 0.4521, 0.2512], ["O", 0.7786, 0.9617, 0.8155], ["O", 0.86, 0.5418, 0.1266], ["O", 0.3237, 0.9857, 0.0624], ["O", 0.4037, 0.84, 0.5143], ["O", 0.2171, 0.3588, 0.0791], ["O", 0.2311, 0.4637, 0.3476], ["Si", 0.8496, 0.9177, 0.703], ["Y", 0.0995, 0.7686, 0.6538], ["Y", 0.4905, 0.5444, 0.5197], ["Si", 0.1083, 0.4085, 0.3233], ["Si", 0.6201, 0.0942, 0.3593], ["O", 0.8133, 0.1468, 0.223], ["O", 0.0903, 0.9029, 0.0781], ["Y", 0.0113, 0.416, 0.7834], ["O", 0.947, 0.7397, 0.123], ["O", 0.2977, 0.6548, 0.8788], ["Si", 0.0519, 0.1286, 0.8987], ["O", 0.1122, 0.944, 0.5951], ["Si", 0.0597, 0.047, 0.6685], ["O", 0.9193, 0.0302, 0.6569], ["O", 0.5187, 0.0435, 0.4491], ["O", 0.3774, 0.2661, 0.8567], ["O", 0.0191, 0.4624, 0.4212], ["Y", 0.6223, 0.8538, 0.4782], ["O", 0.9114, 0.9403, 0.2305], ["Y", 0.3816, 0.2929, 0.0711], ["O", 0.0684, 0.6356, 0.8261], ["Si", 0.3132, 0.7757, 0.4254], ["O", 0.7677, 0.3587, 0.0233], ["Si", 0.9599, 0.8806, 0.1172], ["Y", 0.2003, 0.541, 0.5209], ["O", 0.8804, 0.8976, 0.0023], ["O", 0.5654, 0.81, 0.3058], ["O", 0.5724, 0.0802, 0.2316], ["O", 0.7526, 0.7097, 0.2356], ["Y", 0.3339, 0.3058, 0.386], ["Si", 0.1825, 0.5775, 0.8875], ["O", 0.8238, 0.5522, 0.5039], ["O", 0.7057, 0.5359, 0.7043], ["O", 0.1837, 0.0362, 0.2244], ["O", 0.197, 0.4528, 0.8316], ["O", 0.4791, 0.4299, 0.3582], ["Si", 0.711, 0.3352, 0.4115], ["O", 0.5056, 0.0732, 0.8155], ["O", 0.0226, 0.6406, 0.5454], ["O", 0.5341, 0.7997, 0.8835], ["O", 0.6659, 0.4066, 0.5271], ["O", 0.9379, 0.819, 0.7536], ["O", 0.0875, 0.0304, 0.8046], ["O", 0.3528, 0.6439, 0.4353], ["O", 0.9979, 0.3928, 0.0103], ["O", 0.703, 0.0449, 0.0053], ["O", 0.0578, 0.4528, 0.2048], ["O", 0.8376, 0.2968, 0.4299], ["Si", 0.946, 0.5795, 0.4507], ["Si", 0.3461, 0.6848, 0.7512], ["Si", 0.1125, 0.4404, 0.0779], ["O", 0.3085, 0.8576, 0.3151], ["O", 0.0639, 0.2489, 0.8363], ["O", 0.1214, 0.2788, 0.3659], ["O", 0.1817, 0.7851, 0.4713], ["O", 0.5964, 0.7664, 0.0879], ["O", 0.394, 0.2241, 0.5518], ["Si", 0.7705, 0.4682, 0.6023], ["Y", 0.9966, 0.2733, 0.5129], ["Si", 0.603, 0.7079, 0.9611], ["Y", 0.2689, 0.3142, 0.7001], ["O", 0.5407, 0.3718, 0.1411], ["O", 0.612, 0.6833, 0.5322], ["O", 0.2998, 0.0746, 0.4223], ["O", 0.9666, 0.0706, 0.3973], ["O", 0.5133, 0.1712, 0.0063], ["O", 0.3695, 0.021, 0.6328], ["O", 0.7303, 0.7125, 0.8981], ["O", 0.9384, 0.6419, 0.3275], ["O", 0.6016, 0.2902, 0.8332], ["O", 0.7366, 0.0159, 0.3822], ["Si", 0.3976, 0.0923, 0.5192], ["Si", 0.8729, 0.6531, 0.2074], ["Si", 0.1867, 0.0078, 0.0901], ["Y", 0.14, 0.9731, 0.4005], ["O", 0.627, 0.2256, 0.3964], ["O", 0.8622, 0.5161, 0.9018], ["O", 0.5668, 0.5764, 0.9538], ["O", 0.242, 0.6481, 0.6676], ["O", 0.5504, 0.8841, 0.6587], ["O", 0.7672, 0.8542, 0.6149], ["Si", 0.4157, 0.8919, 0.6439], ["Si", 0.5012, 0.2018, 0.864], ["O", 0.1365, 0.1086, 0.0073], ["O", 0.3675, 0.2113, 0.2332], ["Si", 0.8173, 0.0096, 0.9392], ["Y", 0.3802, 0.022, 0.2504], ["Y", 0.6773, 0.2079, 0.1114], ["Y", 0.6363, 0.7257, 0.7143], ["O", 0.9171, 0.1061, 0.9366], ["O", 0.8693, 0.3872, 0.6552], ["O", 0.4647, 0.6324, 0.7082], ["O", 0.1108, 0.3939, 0.6238]]}, "structure_after_r2scan": {"lattice_angstrom": [[11.549, -0.085, 0.242], [-0.085, 11.825, 0.011], [0.242, 0.011, 11.64]], "sites_fractional": [["O", 0.5712, 0.5879, 0.2305], ["Si", 0.6174, 0.7181, 0.223], ["Si", 0.8694, 0.4515, 0.0271], ["Si", 0.8651, 0.0557, 0.3074], ["Y", 0.5168, 0.9816, 0.9483], ["O", 0.1325, 0.5642, 0.0261], ["O", 0.6982, 0.4135, 0.2968], ["O", 0.329, 0.8206, 0.7372], ["Y", 0.9082, 0.7151, 0.9116], ["O", 0.3401, 0.4334, 0.5722], ["O", 0.1137, 0.1607, 0.6113], ["Y", 0.6656, 0.4621, 0.8796], ["Si", 0.5698, 0.4521, 0.2524], ["O", 0.7766, 0.961, 0.8202], ["O", 0.8616, 0.5461, 0.1286], ["O", 0.3309, 0.9887, 0.0562], ["O", 0.4028, 0.8387, 0.512], ["O", 0.2165, 0.3592, 0.0693], ["O", 0.2353, 0.4616, 0.342], ["Si", 0.8495, 0.9189, 0.704], ["Y", 0.1017, 0.7667, 0.656], ["Y", 0.4926, 0.5464, 0.5183], ["Si", 0.1102, 0.4063, 0.3234], ["Si", 0.6192, 0.0948, 0.3604], ["O", 0.8189, 0.1471, 0.2194], ["O", 0.0945, 0.9041, 0.0709], ["Y", 0.0043, 0.4059, 0.7851], ["O", 0.9494, 0.743, 0.1236], ["O", 0.2984, 0.6497, 0.881], ["Si", 0.0606, 0.1268, 0.896], ["O", 0.1129, 0.9408, 0.5913], ["Si", 0.0649, 0.0451, 0.6661], ["O", 0.9221, 0.0323, 0.6603], ["O", 0.5167, 0.0441, 0.4535], ["O", 0.3772, 0.2718, 0.8562], ["O", 0.0223, 0.4628, 0.4245], ["Y", 0.6243, 0.8557, 0.4765], ["O", 0.9143, 0.9415, 0.2314], ["Y", 0.3833, 0.2972, 0.0733], ["O", 0.0719, 0.656, 0.8343], ["Si", 0.3157, 0.7736, 0.4215], ["O", 0.7626, 0.3647, 0.0263], ["Si", 0.962, 0.8822, 0.1159], ["Y", 0.2001, 0.538, 0.5196], ["O", 0.8794, 0.8993, 0.0049], ["O", 0.5632, 0.8086, 0.3086], ["O", 0.5738, 0.0794, 0.2329], ["O", 0.7565, 0.7117, 0.2463], ["Y", 0.3338, 0.3054, 0.3907], ["Si", 0.1752, 0.5818, 0.8906], ["O", 0.821, 0.5458, 0.5034], ["O", 0.7, 0.5353, 0.7047], ["O", 0.1844, 0.0336, 0.221], ["O", 0.1819, 0.4599, 0.8299], ["O", 0.4817, 0.4279, 0.3616], ["Si", 0.7118, 0.3341, 0.4108], ["O", 0.5106, 0.0865, 0.8069], ["O", 0.0191, 0.6367, 0.5522], ["O", 0.5325, 0.8035, 0.889], ["O", 0.6621, 0.4013, 0.529], ["O", 0.9354, 0.821, 0.753], ["O", 0.0951, 0.0288, 0.8013], ["O", 0.357, 0.6439, 0.4312], ["O", 0.9933, 0.3884, 0.0108], ["O", 0.7028, 0.0488, 0.0079], ["O", 0.054, 0.4429, 0.2067], ["O", 0.8385, 0.2944, 0.4283], ["Si", 0.9475, 0.5778, 0.4536], ["Si", 0.3427, 0.6808, 0.7502], ["Si", 0.1087, 0.4363, 0.0763], ["O", 0.3105, 0.8578, 0.3124], ["O", 0.0777, 0.2461, 0.8328], ["O", 0.1227, 0.2789, 0.3688], ["O", 0.1811, 0.7776, 0.4701], ["O", 0.6065, 0.7626, 0.091], ["O", 0.385, 0.2193, 0.5553], ["Si", 0.7654, 0.4625, 0.6047], ["Y", 0.9939, 0.2675, 0.5156], ["Si", 0.5962, 0.7086, 0.9634], ["Y", 0.2636, 0.3112, 0.7028], ["O", 0.5441, 0.375, 0.1418], ["O", 0.6174, 0.6861, 0.5287], ["O", 0.2972, 0.0694, 0.4226], ["O", 0.9671, 0.0711, 0.3966], ["O", 0.5159, 0.1789, 0.0015], ["O", 0.362, 0.0153, 0.6353], ["O", 0.7246, 0.7035, 0.8922], ["O", 0.9448, 0.6418, 0.3294], ["O", 0.6046, 0.3032, 0.8276], ["O", 0.736, 0.0183, 0.3819], ["Si", 0.3904, 0.0891, 0.5215], ["Si", 0.877, 0.6547, 0.2119], ["Si", 0.1914, 0.0085, 0.0852], ["Y", 0.1376, 0.9648, 0.3972], ["O", 0.6254, 0.2263, 0.392], ["O", 0.8655, 0.519, 0.9033], ["O", 0.5506, 0.5804, 0.9593], ["O", 0.2409, 0.6412, 0.6672], ["O", 0.5456, 0.8814, 0.6596], ["O", 0.7678, 0.8585, 0.6147], ["Si", 0.4103, 0.8886, 0.6424], ["Si", 0.5038, 0.2124, 0.8592], ["O", 0.1428, 0.1088, 0.0043], ["O", 0.3684, 0.2122, 0.2342], ["Si", 0.8193, 0.0102, 0.9415], ["Y", 0.3812, 0.0242, 0.2467], ["Y", 0.6783, 0.2091, 0.1137], ["Y", 0.6374, 0.7255, 0.711], ["O", 0.922, 0.1056, 0.9349], ["O", 0.8623, 0.3824, 0.6576], ["O", 0.4647, 0.6333, 0.7051], ["O", 0.1067, 0.3888, 0.6241]]}, "run_times": ["r²SCAN and HSE06 on the channel in our DFT code, 2 runs (3 to 12 atoms): 10 to 58 s each on 16 vCPUs (AMD EPYC).", "melt, quench and vibrations of the glass with PET-MAD, 6 runs (112 atoms): 1,840 to 2,457 s each on 4 vCPUs (AMD EPYC).", "r²SCAN relaxation of the glass in our DFT code, 6 runs (112 atoms): 93 to 392 s each on 16 vCPUs (AMD EPYC, Intel Xeon).", "levels of the glass in our DFT code, once with HSE06 and twice with dielectric-dependent PBE0, 6 runs (112 atoms): 180 to 493 s each on 16 vCPUs (AMD EPYC, Intel Xeon).", "melt and quench of the film with PET-MAD, 16 runs (138 atoms): 1,823 to 3,095 s each on 4 vCPUs (AMD EPYC).", "relaxation of the sheet on the film with PET-MAD and D3, 16 runs (174 atoms): 323 to 817 s each on 4 vCPUs (AMD EPYC, Intel Xeon).", "r²SCAN+rVV10 relaxation of the stack in our DFT code, 16 runs (174 atoms): 88 to 236 s each on 16 vCPUs (AMD EPYC, Intel Xeon)."]}